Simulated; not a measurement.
{"formula": "VNi2P2", "space_group": "P-3m1", "property": "electric field gradients and quadrupole couplings", "method": {"name": "r²SCAN", "program": "our DFT code", "known_error": "In our tests on 74 crystals, none a known magnet or with a U, 83 quadrupole couplings lay typically 10% from the measured ones, but small ones can be far off, and in four salts with nearly degenerate d orbitals Fe's Mössbauer splittings were mostly 1.6 to 3 times too large."}, "notes": ["The gradients are for atoms at rest. Vzz is the tensor's principal value of largest size. A coupling is the size of eQVzz/h, for the isotope's tabulated quadrupole moment Q (Stone, IAEA, INDC(NDS)-0833, 2021).", "The gradient at Ni is less sure than the known error says. In our repeats of gradients over 0.3 × 10²¹ V/m² that passed our other checks, our DFT code's and VASP's sizes differed by over a quarter at 17 of 48 sites of Ni and 12 of 44 of Ir, against 4% of all others.", "The gradients are those of the magnetic state, whose order, uneven filling of the orbitals or slight distortion can give a site a gradient or an asymmetry that the structure's symmetry forbids. Where it makes a site's atoms differ, the largest is given. An NQR line leaves out the hyperfine field of that order, which would split it.", "The remaining notes are on the crystal's structure and ground state.", "r²SCAN can give a metal moments that are too large, or that the real one lacks, and can choose the wrong order."], "caution": "Some of these results are doubtful; see the notes after them.", "values": {"sites": {"V": {"Vzz_1e21_V_per_m2": -3.77, "asymmetry": 0.06, "Vzz_axis": "along c", "isotope": "51V", "quadrupole_coupling_size_MHz": 4.74, "highest_NQR_line_MHz": 1.01}, "Ni": {"Vzz_1e21_V_per_m2": 1.95, "asymmetry": 0.24, "isotope": "61Ni", "quadrupole_coupling_size_MHz": 7.62, "highest_NQR_line_MHz": 3.85}, "P": {"Vzz_1e21_V_per_m2": 1.81, "asymmetry": 0.02}}}, "structure": {"cell": {"a": 3.638, "c": 5.583}, "sites": [["V", "1a", 0, 0, 0], ["Ni", "2d", "1/3", "2/3", 0.3487], ["P", "2d", "1/3", "2/3", 0.7506]], "relaxed_in": "r²SCAN", "starting_structure": "a calculated one from the Alexandria database"}, "ground_state": {"method": "r²SCAN", "program": "our DFT code", "energy_above_hull_meV_per_atom": 68, "magnetic_order": "antiferromagnetic"}, "notes_on_the_results": {"notes": ["By Löwdin's projections, V's d orbitals hold 3.99 electrons, and dxy + dx²−y² − (dxz + dyz)/2 − dz² is −0.13, with z along the axis of Vzz. These counts move charge from anions to cations, so they compare only between sites with like neighbours, and to about 0.03 electron. A positive imbalance makes Vzz more positive, but uneven p orbitals, which aren't counted, often outweigh it.", "At Ni and P, a coarser mesh of k-points may change the gradient by up to a quarter, or by 0.04 × 10²¹ V/m² where it is small.", "The remaining notes are on the crystal's structure and ground state.", "A non-collinear magnetic order, of which none was calculated, is likely to be lower.", "In its magnetic order, a distortion strains the crystal by up to 0.7%, which is averaged out in the structure that is given."]}, "run_times": {"this_property": ["Our DFT code, r²SCAN single point with electric field gradients, 2 runs (10 atoms, spin-polarised): 2.3 min (1,500 k-points) and 3.0 min (3,072 k-points) on 16 vCPUs.", "Our DFT code, r²SCAN single point (10 atoms, 768 k-points, spin-polarised): 60 s on 16 vCPUs (AMD EPYC).", "Together these used 1.7 vCPU-hours."]}}